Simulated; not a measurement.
{"formula": "TlNbOI4", "space_group": "C2", "property": "relaxed structure and formation energy", "method": {"name": "r²SCAN+rVV10", "program": "our DFT code", "known_error": "On layered crystals in our tests, it missed measured formation enthalpies by 0.08 eV per atom and volumes by 1.9% on average. Its competing phases and elements may have used any of our builds. Put on one zero, their energies agreed within 0.13 meV per atom in nine of ten, but about one magnetic run in fifty ended in another state."}, "notes": ["A learned potential took the relaxation's first steps, and DFT finished it. No distortion of lower symmetry was looked for, except any that an order of spins or orbitals brings, so the crystal may be unstable against one.", "The values with spin–orbit coupling rest on a further run, with no atom moved. All the others leave it out. In our tests on six compounds, our DFT code and VASP differed by 0.01 eV per atom on average in the coupling's effect on the formation energy.", "The hull is built from a list of measured and predicted phases of these elements, in the same method. Most of those were relaxed by a learned potential and then loosely by DFT, which in a few left the potential's cell as it was.", "In our tests the cohesive energies of 22 transition metals missed by 0.4 eV per atom on average, and a compound carries its elements' errors in proportion.", "Without spin–orbit coupling, which lowers free atoms of Tl, Pb, Bi and Po, the cohesive energy is too high.", "A label such as I1 counts that element's sites, in the structure's order.", "With spin–orbit coupling a gap in r²SCAN+rVV10 is usually too narrow, so it needn't be nearer the real one than the gap without."], "caution": "Some of these results are doubtful; see the notes after them.", "structure": {"cell": {"a": 14.389, "b": 4.022, "c": 8.156, "beta": 106.8}, "sites": [["Tl", "2a", 0, 0, 0], ["Nb", "2b", 0, 0.561, 0.5], ["O", "2b", 0, 0.0017, 0.5], ["I", "4c", 0.1414, 0.4936, 0.3314], ["I", "4c", 0.1445, 0.4945, 0.8114]], "relaxed_in": "r²SCAN+rVV10", "before_relaxation": {"source": "a calculated one, made by putting other elements into a structure from the Materials Project or the Crystallography Open Database and relaxing it with the learned potential PET-OMat", "space_group": "C2", "cell": {"a": 15.357, "b": 4.116, "c": 8.433, "beta": 106.11}, "sites": [["Tl", "2a", 0, 0, 0], ["Nb", "2b", 0, 0.5733, 0.5], ["O", "2b", 0, 0.0096, 0.5], ["I", "4c", 0.133, 0.5029, 0.3333], ["I", "4c", 0.1343, 0.4979, 0.8002]]}}, "values": {"formation_energy_eV_per_atom": -1.079, "energy_above_hull_meV_per_atom": 0, "cohesive_energy_eV_per_atom": 3.62, "band_gap_eV": 0.64, "gap_is_direct": false, "least_direct_gap_eV": 0.88, "density_g_per_cm3": 6.03, "volume_Å3_per_atom": 32.28, "magnetic_order": "none", "formation_energy_with_spin_orbit_eV_per_atom": -1.048, "band_gap_with_spin_orbit_eV": 0.44, "least_direct_gap_with_spin_orbit_eV": 0.69, "dimensions_of_bonding": 2, "is_polar": true, "nearest_neighbours_Å": {"Nb–O": 1.77, "Nb–I": 2.78, "Tl–I": 3.49}, "neighbours": {"Tl": "8 I at 3.49 to 3.56 Å [TlI₈ cube]", "Nb": "2 O at 1.77 and 2.25 Å (180° apart) and 4 I (2 at 2.78 and 2 at 2.79 Å) [NbO₂I₄ octahedron, uneven bonds, angles 84 to 96°]", "O": "2 Nb at 1.77 and 2.25 Å (180° apart)", "I1": "1 Nb at 2.78 Å and 2 Tl at 3.49 and 3.52 Å", "I2": "1 Nb at 2.79 Å and 2 Tl at 3.53 and 3.56 Å"}, "lowest_mixture_of_other_formulas": [{"formula": "NbI5", "space_group": "P-1", "share_of_atoms": 0.429, "formation_energy_eV_per_atom": -0.526, "structure_is_from": "the Materials Project"}, {"formula": "TlI", "space_group": "Cmcm", "share_of_atoms": 0.286, "formation_energy_eV_per_atom": -0.724, "structure_is_from": "the Materials Project"}, {"formula": "NbO2I", "space_group": "Pnma", "share_of_atoms": 0.286, "formation_energy_eV_per_atom": -2.233, "structure_is_from": "the Materials Project"}], "energy_above_that_mixture_meV_per_atom": -8}, "notes_on_the_results": {"notes": ["With a gap as narrow as this crystal's, r²SCAN+rVV10 can put the wrong valley lowest, as it does in Ge.", "Through its 8 I, Tl shares faces with 2 Tl, and edges with 4 Nb. Through its 2 O and 4 I, Nb shares edges with 4 Tl, and corners with 2 Nb (Nb–O–Nb 180°).", "The strongest bonds, judged by their lengths, form layers, and the shortest contact between those is I–I at 4.05 Å.", "The formation energy is relative to hcp Tl, bcc Nb, O₂ molecules and solid I₂.", "Another structure of this formula, one built by analogy with a form of TlNbOCl₄, in space group Pbca, lies 11 meV per atom above the crystal.", "The relaxed crystal is itself among the listed phases, one from our own calculations.", "No moments survive from a start with parallel spins.", "The band gap is indirect, from the zone-boundary point k = (0, 0, 0.5) to a point near k = (0, 0.52, 0). The least direct gap lies at the zone-boundary point k = (0, 0, 0.5). Here k is in the reciprocal axes of the conventional cell.", "Spin–orbit coupling changes the gap by at most a third, and on average narrows the direct gaps by under a third of the least one, so the bands are taken not to be inverted by it.", "At its size, the gap in r²SCAN+rVV10 is typically 20 to 40% too narrow, by our tests, and can be under half the real one."]}, "run_times": {"relaxation_and_ground_state": ["Our DFT code, r²SCAN+rVV10 single point, 3 runs (7 atoms): from 7 s (60 k-points) to 30 s (192 k-points) on 4 vCPUs, summing to 53 s.", "Our DFT code, r²SCAN+rVV10 relaxation, 2 runs (7 atoms): 42 s (200 k-points, 2 steps) and 58 s (96 k-points, 8 steps) on 4 vCPUs (Intel Xeon).", "Our DFT code, r²SCAN+rVV10 single point with band energies, 2 runs (7 atoms, 108 k-points): 31 s (bands at 33 k-points) and 65 s (bands at 180 k-points) on 4 vCPUs (Intel Xeon).", "Our DFT code, r²SCAN+rVV10+SOC single point with band energies, 2 runs (7 atoms, 60 k-points): 20 s (bands at 11 k-points) and 3.0 min (with a search for the band edges over many further k-points) on 4 vCPUs (AMD EPYC).", "Together these used 30 vCPU-minutes."]}}